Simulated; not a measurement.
{"formula": "AgSbO3", "space_group": "Fd-3m", "property": "relaxed structure and ground state", "method": {"name": "r²SCAN+D4", "program": "dft", "in_general": "The crystal is relaxed with density functional theory in a plane-wave PAW code, using r²SCAN+D4, with spin. That is r²SCAN, a meta-GGA functional, with the D4 correction for dispersion forces. DFT starts from a learned potential's guess (PET-MAD or PET-OMat) where that lies near the starting structure, and from the starting structure too where the guess goes far. A few collinear magnetic orders are tried wherever a moment survives, and the relaxation keeps the starting symmetry unless such an order lowers it. All this is at 0 K, for perfectly ordered crystals, without zero-point energy, spin–orbit coupling or a Hubbard U. D4 adds an attraction between pairs of atoms, whose strength goes by their elements, their numbers of neighbours and their estimated charges, and a term for triples. For many elements the pairs' strength can change abruptly with the number of neighbours, which put steps of up to 40 meV per atom in the energies of their measured crystals as we scaled the cells. Such steps turned up with Be, Na, Mg, K, Ca, Cr, Mn, Fe, Co, Ni, Rb, Sr, Tc, Ru, Pd, In, Sn, Cs, Ba, Eu, Re, Os, Tl and Pb, though seldom with some of them. Smaller ones, of up to about 7 meV per atom, also turned up with some of the other elements, most often Mo and W."}, "values": {"volume_Å3_per_atom": 13.49, "density_g_per_cm3": 6.84, "formation_energy_eV_per_atom": -1.189, "band_gap_eV": 0.99, "least_direct_gap_eV": 0.99, "magnetic_order": "none"}, "structure": {"origin_choice": 2, "cell": {"a": 10.256}, "sites": [["Ag", "16c", 0, 0, 0], ["Sb", "16d", 0.5, 0.5, 0.5], ["O", "48f", 0.4254, 0.125, 0.125]], "relaxed_in": "r²SCAN+D4", "starting_structure": "a measured one from the Crystallography Open Database", "before_relaxation": {"space_group": "Fd-3m", "origin_choice": 2, "cell": {"a": 10.244}, "sites": [["Ag", "16c", 0, 0, 0], ["Sb", "16d", 0.5, 0.5, 0.5], ["O", "48f", 0.426, 0.125, 0.125]]}}, "measured": ["Measured at 298 K: a = 10.244 Å (Laurita et al., Inorganic Chemistry, 2013; COD 4336321). The relaxed volume is 0.3% larger. In the measured cell, the relaxed fractional coordinates put every atom within 0.01 Å of its measured place."], "notes_on_the_results": {"notes": ["Relaxed AgSbO₃: space group Fd-3m, 20 atoms in the primitive cell, 13.49 Å³ per atom, 6.84 g/cm³", "Neighbours: Ag has 6 O at 2.55 Å. Sb has 6 O at 1.97 Å [SbO₆ octahedron, angles 85 to 95°]. O has 2 Sb at 1.97 Å (134° apart) and 2 Ag at 2.55 Å. The shortest Ag–Ag distance is 3.63 Å, Ag–Sb 3.63 Å and Sb–Sb 3.63 Å.", "Formation energy: −1.189 eV per atom, from fcc Ag (space group Fm-3m), rhombohedral Sb (space group R-3m) and O₂ molecules.", "Magnetism: no moments. No lower state came from starting with parallel or opposed spins.", "Band gap (r²SCAN+D4): 0.99 eV, direct, at Γ."]}, "run_times": {"this_calculation": ["r²SCAN+D4 single point, 5 runs (20 atoms): from 5 s (4×4×4 k-mesh, light settings) to 13 s (4×4×4 k-mesh, spin-polarised, light settings) on 4 vCPUs (AMD EPYC), summing to 49 s.", "r²SCAN+D4 relaxation (20 atoms, 4×4×4 k-mesh, 5 steps): 20 s on 4 vCPUs (AMD EPYC).", "r²SCAN+D4 single point with band energies, 2 runs (20 atoms, 5×5×5 k-mesh): 11 s (bands at 12 k-points) and 14 s (bands at 32 k-points) on 4 vCPUs (AMD EPYC).", "Together these used 6.3 vCPU-minutes."]}}